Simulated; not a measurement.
{"formula": "CsSbS2", "space_group": "P2_1/c", "property": "the gap and the moments in a hybrid functional", "method": {"name": "a hybrid functional, starting from the crystal as relaxed in r²SCAN+rVV10", "program": "dft", "settings": {"hybrid": "r2SCANh"}, "run_in": "r²SCANh", "as_run": ["The DFT code calculated the crystal as relaxed in r²SCAN+rVV10, with no atom moved, in r²SCANh, which has 10% exact exchange at every range, with the rest of exchange and correlation from r²SCAN."], "in_general": "Bands and any moments are made self-consistent in the hybrid from the ground state's magnetic order, with atoms held and without spin–orbit coupling. The less a crystal screens, the more exact exchange it needs. In our tests against 125 nonmagnetic solids' measured gaps, HSE06 was mostly nearer where PBE0 gave under 5 eV, which averaged 0.5 too wide. PBE0 was nearer above. Beyond 6.5 eV both fell short. The DFT code gives the levels and the moments, and our own scripts find the band edges among them."}, "notes": ["The DFT code calculated the crystal as relaxed in r²SCAN+rVV10, with no atom moved, in r²SCANh, which has 10% exact exchange at every range, with the rest of exchange and correlation from r²SCAN."], "values": {"band_gap_by_r²SCANh_in_eV": 2.7}, "structure": {"cell": {"a": 7.539, "b": 9.802, "c": 7.121, "beta": 102.32}, "sites": [["Cs", "4e", 0.1564, 0.0688, 0.2896], ["Sb", "4e", 0.4059, 0.6675, 0.3617], ["S", "4e", 0.1849, 0.7452, 0.547], ["S", "4e", 0.3174, 0.0655, 0.8019]], "relaxed_in": "r²SCAN+rVV10", "starting_structure": "a measured one from the Crystallography Open Database"}, "notes_on_the_results": {"notes": ["Band gap (r²SCANh): 2.70 eV, indirect, from a point near k = (0.05, 0, 0.34) to a point near k = (0.33, 0, 0). The least direct gap is 2.87 eV, at a point near k = (0.26, 0.27, 0.04). r²SCAN+rVV10's own gap is 2.15 eV, and its least direct gap is 2.33 eV. Here k is in the reciprocal axes of the conventional cell."]}, "run_times": {"this_calculation": ["r²SCANh single point with band energies (16 atoms, 20 k-points, bands at 10 k-points): 34 s on 16 vCPUs (AMD EPYC)."]}}